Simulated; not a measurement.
{"formula": "PdTe2Se", "space_group": "P-1", "property": "relaxed structure and formation energy", "method": {"name": "r²SCAN+rVV10", "program": "dft"}, "notes": ["The values with spin–orbit coupling rest on a further run, with no atom moved. All the others leave it out.", "The hull is built from a list of measured and predicted phases of these elements, in the same method. Most of those were relaxed by a learned potential and then loosely by DFT, which in a few left the potential's cell as it was.", "In our tests the cohesive energies of 22 transition metals missed by 0.4 eV per atom on average, and a compound carries its elements' errors in proportion.", "The states at the Fermi level are averaged over about 0.1 eV.", "A label such as Pd1 counts that element's sites, in the structure's order.", "The formation energy is relative to fcc Pd (ferromagnetic in r²SCAN+rVV10, unlike the real metal; the moments lower that metal by about 10 meV per Pd atom), trigonal Te and trigonal Se.", "Our list of phases has no other structure of this formula, so none was compared."], "structure": {"cell": {"a": 4.088, "b": 6.932, "c": 7.974, "alpha": 101.88, "beta": 92.6, "gamma": 92.51}, "sites": [["Pd", "1a", 0, 0, 0], ["Pd", "1e", 0.5, 0.5, 0], ["Te", "2i", 0.0037, 0.3711, 0.1722], ["Te", "2i", 0.4587, 0.129, 0.8175], ["Se", "2i", 0.0934, 0.168, 0.5386]], "relaxed_in": "r²SCAN+rVV10", "before_relaxation": {"source": "a calculated one from the Alexandria database", "space_group": "P-1", "cell": {"a": 4.225, "b": 6.893, "c": 7.959, "alpha": 96.55, "beta": 95.8, "gamma": 91.73}, "sites": [["Pd", "1a", 0, 0, 0], ["Pd", "1e", 0.5, 0.5, 0], ["Te", "2i", 0.0224, 0.3578, 0.17], ["Te", "2i", 0.4494, 0.141, 0.8238], ["Se", "2i", 0.0204, 0.1726, 0.5273]]}}, "values": {"formation_energy_eV_per_atom": -0.159, "energy_above_hull_meV_per_atom": 104, "cohesive_energy_eV_per_atom": 3.2, "band_gap_eV": 0.0, "states_at_fermi_level_per_eV_per_atom": 0.31, "unenhanced_sommerfeld_coefficient_mJ_per_K2_per_mol_of_atoms": 0.73, "density_g_per_cm3": 6.63, "volume_Å3_per_atom": 27.57, "magnetic_order": "none", "formation_energy_with_spin_orbit_eV_per_atom": -0.157, "band_gap_with_spin_orbit_eV": 0.0, "states_at_fermi_level_with_spin_orbit_per_eV_per_atom": 0.32, "dimensions_of_bonding": 3, "is_polar": false, "nearest_neighbours_Å": {"Se–Se": 2.37, "Pd–Te": 2.65}, "neighbours": {"Pd1": "6 Te (2 at 2.65, 2 at 2.66 and 2 at 2.87 Å) [PdTe₆ octahedron, angles 81 to 99°]", "Pd2": "6 Te (2 at 2.68, 2 at 2.71 and 2 at 2.72 Å) [PdTe₆ octahedron, angles 82 to 98°]", "Te1": "3 Pd (1 at 2.65, 1 at 2.71 and 1 at 2.72 Å)", "Te2": "3 Pd (1 at 2.66, 1 at 2.68 and 1 at 2.87 Å) and 1 Se at 2.69 Å", "Se": "1 Se at 2.37 Å and 1 Te at 2.69 Å (Se–Se–Te 95°)"}, "shortest_distances_of_other_pairs_Å": {"Pd–Pd": 3.95}, "lowest_mixture_of_other_formulas": [{"formula": "PdTe2", "space_group": "P-3m1", "share_of_atoms": 0.5, "formation_energy_eV_per_atom": -0.349, "structure_is_from": "the Materials Project"}, {"formula": "TeSe2", "space_group": "C2", "share_of_atoms": 0.25, "formation_energy_eV_per_atom": -0.014, "structure_is_from": "the Materials Project"}, {"formula": "PdTeSe", "space_group": "P3m1", "share_of_atoms": 0.25, "formation_energy_eV_per_atom": -0.34, "structure_is_from": "the Materials Project"}], "energy_above_that_mixture_meV_per_atom": 104}, "notes_on_the_results": {"notes": ["DFT reaches this structure both by itself and after a learned potential has taken the relaxation's first steps. No distortion of lower symmetry was looked for, except any that an order of spins or orbitals brings, so the crystal may be unstable against one.", "No lower state came from starting with parallel spins."], "on_the_method": {"known_error": "On compounds with a large volume per atom in our tests, it missed measured formation enthalpies by 0.06 eV per atom and volumes by 1.7% on average. Its competing phases and elements may have used any of our builds. Put on one zero, their energies agreed within 0.13 meV per atom in nine of ten, but about one magnetic run in fifty ended in another state."}}, "run_times": {"relaxation_and_ground_state": ["The learned potential PET-MAD, first guess at the structure, which DFT may not use (8 atoms): 13 s on 4 vCPUs (Intel Xeon).", "r²SCAN+rVV10 single point, 2 runs (8 atoms, 48 k-points, spin-polarised): 16 to 18 s each on 4 vCPUs (AMD EPYC).", "r²SCAN+rVV10 single point, 4 runs (8 atoms): from 7 s (160 k-points, light settings) to 21 s (420 k-points) on 16 vCPUs (AMD EPYC), summing to 51 s.", "r²SCAN+rVV10 relaxation, 3 runs (8 atoms): from 12 s (72 k-points, 8 steps) to 31 s (180 k-points, 9 steps) on 16 vCPUs (AMD EPYC), summing to 72 s.", "r²SCAN+rVV10 single point with band energies (8 atoms, 240 k-points, bands at 553 k-points): 18 s on 16 vCPUs (AMD EPYC).", "r²SCAN+rVV10 single point with density of states (8 atoms, 96 k-points, 768-point k-mesh for the density of states): 17 s on 16 vCPUs (AMD EPYC).", "r²SCAN+rVV10+SOC single point with density of states (8 atoms, 96 k-points, 768-point k-mesh for the density of states): 63 s on 16 vCPUs (AMD EPYC).", "Together these used 62 vCPU-minutes."]}}